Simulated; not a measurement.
{"what": "One Ar atom of 50 eV hits chlorinated monoclinic HfO₂(-111), with 2.3 terminal Cl and 6.9 bridging Cl per nm², along the normal, as an ion from a plasma would", "aimed_at": "point 1 of an evenly scattered sequence", "series": "Other records change one of the energy, the projectile, the angle, the aim and the surface.", "method": "Born–Oppenheimer dynamics on r²SCAN forces from plane-wave PAW DFT in VASP, at a cutoff of 400 eV, with the PAW files Cl_h, Hf_sv_GW, O_GW_new and Ar_GW, the Γ point, Gaussian smearing of 0.08 eV and no dipole correction. Our script moved the atoms by velocity Verlet, with a varying time step. The slab was relaxed in r²SCAN, to forces of 0.04 eV/Å, and starts at rest, with no thermal or zero-point motion. The Ar arrives as a neutral atom with 50 eV far from the surface, and stands for an ion that has been neutralised on its way in. The atoms at the slab's back are on weak springs, with friction and a mass of at least 16 daltons, so that they take up the shock as a deep solid would. Atoms over 6.5 Å to the side of the first contact have a weaker friction, which takes up what would have spread sideways, unless the projectile has touched them or they're off their sites. Spin-polarised states are tried as atoms come loose. They're also tried every 70 steps while a bond is broken. From 500 fs on, up to 32 more trials come every four steps while a recoil of B, C, N, O, S, Se, Mo or W that has been torn from its bonds has no moment, or has come back with a high spin (when a lower one is tried), and up to 20 of them every ten steps while a bond is broken and there's no spin. A torn recoil counts as loose. If a trial's state is lower, and the atom or group that gains the moment is loose, that gets the difference back as motion, having been pulled back by too high a state. Otherwise the difference is lost. Whatever comes clear of the slab is taken out of the cell, and its energy is corrected for the rest of its way by calculating it and the slab apart. The run ends 60 fs after the last atom had 1 eV or was on its way out, or at a limit of time or steps. It goes on for up to 510 fs after the hardest collision while a halogen, or a projectile heavier than He, is driven in and most of the energy is potential, since it may then rebound. This one reached its limit at 701 fs, and was continued while something was on its way out, for up to half as long again. If a bond has changed, an atom other than H is over 2 Å from its place, or the slab has gained or lost an atom, it's then relaxed with its back held, which is a sudden quench.", "surface": "The slab was cut from the bulk crystal, with 3 trilayers, of which the lowest is held. Some of the top layer's O were each exchanged for two Cl, at places that were sought with the learned potential PET-MAD and ranked in r²SCAN+rVV10. Its back has the same ending, which is held too. Its Cl are crowded, as close as about 3 Å, so taking one off also releases strain. For this impact it was repeated sideways, to 2 times the area. The cell is Hf₇₂Cl₄₈O₁₂₀, over 262 Å², and 11.3 Å thick. Here only 84 atoms count as its back, and the rest are free.", "known_errors": "This is one trajectory, and no yield or mean. The first collision changes smoothly with the aim and the energy, but what leaves and what damage stays can change wholly with a shift of a few tenths of an Å, as a real surface's vibrations would bring. The surface is undamaged, where one under a plasma is soon disordered. The electrons stay in their ground state, so an ion's neutralisation energy and any heating of the electrons are left out. Along the part of its path that lies no more than 1 Å outside the slab, Lindhard and Scharff's formula puts the projectile's loss to them at 4.1 eV (8% of its energy), which is only a rough guide for so slow an atom, and ignores the slab's gap, which should lessen it. The usual cells' sizes and frictions were tested with the learned potential NEP89 and a ZBL repulsion, on 780 impacts of Ar at 25 to 75 eV on 13 surfaces, against cells of about 800 to 1,500 atoms, which for the amorphous ones were wider but no deeper. The projectile's fate was the same in 97%, and the energy that it kept differed by a mean 0.4% of the impact's. Where either cell lost an atom off its top, both lost as many in about 70%. The counts of broken bonds differed by 28% of their mean. This sort of impact hasn't been checked against measurements.", "doubts": ["Some of these results are doubtful; see the notes after them."], "depths": "Depths count down from the host's top, which is the highest atom of its own elements in the slab at rest, outside any loose molecule, and are negative above that. Bonds are judged by distance.", "first_atoms_near_the_line_of_flight_in_r²SCAN": [{"atom": "Cl", "depth_Å": -2.14, "off_the_line_by_Å": 1.86, "bonded_to": "1 Hf", "its_shortest_bond_Å": 2.42, "Bader_charge_e": -0.66}, {"atom": "Hf", "depth_Å": 0.15, "off_the_line_by_Å": 1.34, "bonded_to": "2 Cl and 5 O", "its_shortest_bond_Å": 1.98, "Bader_charge_e": 2.58}, {"atom": "O", "depth_Å": 0.63, "off_the_line_by_Å": 0.94, "bonded_to": "3 Hf", "its_shortest_bond_Å": 2.07, "Bader_charge_e": -1.31}, {"atom": "O", "depth_Å": 0.34, "off_the_line_by_Å": 1.9, "bonded_to": "3 Hf", "its_shortest_bond_Å": 1.98, "Bader_charge_e": -1.23}], "outcome_in_r²SCAN": "The Ar is reflected, and keeps 0.72 eV (1.4% of its energy). Nothing else leaves within 707 fs. No bond is left broken or new.", "the_trajectory_in_r²SCAN": {"fs": 707, "steps": 284, "the_projectile's_greatest_depth_Å": 1.04, "its_closest_approaches_Å": {"Cl": 2.02, "Hf": 1.82, "O": 1.48}, "falls_to_a_lower_electronic_state": ["0.15 eV at 82 fs"], "what_came_clear": [{"what": "Ar", "through": "the top", "clear_after_fs": 707, "kinetic_energy_far_away_eV": 0.72, "degrees_from_the_normal": 23, "turned_by_degrees": 157, "cost_of_the_rest_of_its_way_when_taken_out_eV": 0.01}], "greatest_kinetic_energy_of_one_of_the_slab's_atoms_eV": {"O": {"in_the_trajectory": 17.26, "from_a_head-on_collision_of_two_free_atoms": 40.84}, "Hf": {"in_the_trajectory": 4.97, "from_a_head-on_collision_of_two_free_atoms": 29.89}, "Cl": {"in_the_trajectory": 3.06, "from_a_head-on_collision_of_two_free_atoms": 49.82}}, "where_the_energy_is_at_the_end_eV": {"the_motion_of_all_that_left": 0.72, "the_motion_of_all_that_stayed": 10.55, "potential_energy": 13.31, "taken_up_by_friction": 26.13, "lost_in_changes_of_electronic_state": 0.15, "lost_by_the_total's_error": -0.86}, "some_steps": {"columns": ["fs", "the projectile's depth, Å", "its kinetic energy, eV", "its nearest atom, Å", "the slab's kinetic energy, eV", "the potential energy, eV"], "rows": [[0.8, -5.32, 50.01, "Cl 3.68", 0.0, -0.01], [5.0, -4.67, 49.95, "Cl 3.13", 0.0, 0.05], [9.2, -4.02, 49.45, "Cl 2.64", 0.0, 0.55], [13.4, -3.37, 47.51, "Cl 2.25", 0.06, 2.43], [17.8, -2.72, 43.67, "Cl 2.04", 0.54, 5.81], [22.4, -2.08, 40.28, "Cl 2.09", 2.02, 7.7], [27.1, -1.44, 37.46, "Cl 2.04", 4.08, 8.43], [32.1, -0.81, 27.5, "O 1.64", 6.5, 15.99], [34.5, -0.57, 20.24, "O 1.50", 9.4, 20.41], [123.8, 0.79, 0.49, "Hf 2.27", 15.12, 31.31], [316.9, -0.34, 0.93, "Hf 2.58", 12.53, 24.01], [454.8, -2.65, 0.72, "Cl 2.93", 11.81, 20.27], [682.8, -6.08, 0.73, "Cl 3.93", 11.65, 12.92]]}}, "the_hardest_collision": {"about": "The step with the greatest force on the projectile, before anything had left. Its potential energy counts from the slab at rest and the projectile far away, and is a single point in each method on r²SCAN's structures.", "fs": 34.5, "depth_Å": -0.57, "nearest_atom": "O", "distance_Å": 1.5, "r²SCAN_force_eV_per_Å": 34.7, "the_projectile's_kinetic_energy_eV": 20.24, "potential_energy_eV": {"r²SCAN": 20.41, "r²SCAN+rVV10": 20.14, "PBEsol": 19.07, "RPBE": 21.22}, "the_methods'_spread": "2.15 eV, which is 4% of the impact's energy"}, "starting_structure": {"about": "36 atoms at and beneath the first contact, relaxed in r²SCAN. All places are in Cartesian Å, with x and y from the aim, and z from the host's top. The line of flight crosses x = y = 0 at z = 4.13.", "cell": [[6.925, 11.033, 0.0], [-16.815, 11.033, 0.0], [0.0, 0.0, 25.3]], "r²SCAN_gap_on_these_k-points_eV": 3.57, "atoms": ["Cl -1.80 -0.44 2.14", "Cl 2.99 -0.87 1.66", "Cl -2.60 2.81 1.66", "Cl 1.00 1.75 1.45", "Cl 1.04 4.72 1.11", "Cl 0.38 -2.64 1.10", "O -2.16 -2.49 0.00", "O 4.12 1.19 -0.01", "Hf 4.92 -0.67 -0.01", "O -1.50 4.87 -0.01", "Hf -0.69 3.01 -0.02", "Hf -1.35 -4.35 -0.02", "Hf -1.11 -0.75 -0.15", "O -1.48 1.19 -0.34", "O 4.11 -2.49 -0.34", "Hf 2.13 -2.08 -0.59", "Hf -3.47 1.59 -0.59", "O 0.87 -0.36 -0.63", "Hf 2.21 1.25 -0.75", "Hf -4.06 -2.43 -0.75", "O -3.22 -0.44 -1.00", "O 3.04 3.24 -1.00", "O 2.36 -4.10 -1.01", "O 3.25 -0.52 -1.42", "O -2.35 3.16 -1.42", "O 0.54 2.48 -1.53", "O -1.10 -1.27 -2.28", "O -3.98 1.46 -2.64", "O 1.62 -2.20 -2.65", "O 2.40 1.38 -2.88", "Hf -2.78 -0.38 -3.18", "O -1.55 1.26 -3.35", "Hf 2.92 -0.64 -3.51", "Hf 0.38 1.88 -3.56", "Hf -0.18 -2.08 -3.90", "O 0.89 -0.15 -4.20"]}, "notes_on_the_results": {"doubts": ["The run reached its limit of time at 701 fs, and was stopped at 707, so more might yet have happened."]}, "run_times": ["r²SCAN relaxation in VASP, 2 runs (240 atoms): 2,219 to 4,920 s each on 32 vCPUs (AMD EPYC).", "single points of a free atom or molecule in VASP, in several spin states (r²SCAN) (1 atoms): 32 s on 16 vCPUs (AMD EPYC).", "a leg of a r²SCAN trajectory in VASP, 19 runs (241 atoms): 6,232 to 8,811 s each on 32 vCPUs (AMD EPYC, Intel Xeon).", "single points in VASP (r²SCAN, r²SCAN+rVV10, PBEsol, RPBE), 2 runs (240 to 241 atoms): 1,848 to 1,851 s each on 32 vCPUs (AMD EPYC, Intel Xeon).", "single points of a free atom or molecule in VASP, in several spin states (r²SCAN, r²SCAN+rVV10, PBEsol, RPBE) (1 atoms): 54 s on 16 vCPUs (AMD EPYC).", "r²SCAN relaxation in VASP, after an impact (240 atoms): 11,570 s on 32 vCPUs (AMD EPYC).", "r²SCAN single point in VASP, with Bader's charges by critic2 (240 atoms): 715 s on 32 vCPUs (AMD EPYC)."]}